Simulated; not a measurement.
{"formula": "Ba2CeNbO6", "space_group": "I4/m", "property": "effective masses", "method": {"name": "r²SCAN+U without spin–orbit coupling or phonons, as the bare bands' conductivity masses, averaged over each edge's carriers at 300 K", "program": "The DFT code and BoltzTraP2 26.3.1"}, "notes": ["A carrier's mass is the harmonic mean over directions.", "The distance to the next band is the least at one k-point, among the states within 0.1 eV of the edge.", "A density-of-states mass is that of one band with both spins which would hold as many carriers.", "The moments are held in their order, which a real crystal may have lost at 300 K. Another order, even of nearly the same energy, can halve or double a heavy mass.", "Values are capped at 50 mₑ. A heavier mass is only rough, and the interpolation's noise can make it far too light.", "These masses can depend strongly on the U, and with the same U two codes differed by a quarter in one of our tests. Real carriers in such a crystal may hop as small polarons, which are left out.", "Coordinates of k are in the reciprocal axes of the conventional cell.", "The remaining notes are on the crystal's structure and ground state.", "In our tests on UO₂, CeO₂ and CeF₃, the gap in r²SCAN+U was about 1 to 3 eV too narrow (against the measured gaps in Chen and Kaltsoyannis, J. Phys. Chem. C 126, 11426, 2022; Lukens et al., Chemical Science, 2023; and Itoh et al., Journal of Luminescence, 2009).", "r²SCAN+U can choose the wrong magnetic order, or give one to a crystal that really has none."], "caution": "Some of these results are doubtful; see the notes after them.", "values": {"electron_mass_mₑ": 0.86, "electron_masses_by_direction_mₑ": {"in the ab plane": 1.2, "along c": 0.57}, "electron_density_of_states_mass_mₑ": 1.5, "effective_density_of_conduction_states_at_300_K_per_cm3": 4.4e+19, "conduction_bottom_at": "zone-boundary point k = (0.5, 0.5, 0)", "distance_to_the_next_conduction_band_of_its_spin_eV": 0.22, "distance_to_the_conduction_bottom_of_the_other_spin_eV": 0.06, "hole_mass_mₑ": "over 50", "hole_masses_by_direction_mₑ": {"in the ab plane": "over 50", "along c": "over 50"}, "hole_density_of_states_mass_mₑ": 34, "effective_density_of_valence_states_at_300_K_per_cm3": 4.9e+21, "valence_top_at": "Γ", "distance_to_the_next_valence_band_of_its_spin_eV": "over 3", "distance_to_the_valence_top_of_the_other_spin_eV": "over 3"}, "structure": {"cell": {"a": 6.054, "c": 8.714}, "sites": [["Ba", "4d", 0, 0.5, 0.25], ["Ce", "2a", 0, 0, 0], ["Nb", "2b", 0, 0, 0.5], ["O", "4e", 0, 0, 0.2699], ["O", "8h", 0.2226, 0.3201, 0]], "relaxed_in": "r²SCAN+U (U = 1 eV on Ce)", "starting_structure": "a guess, made by putting other elements into another crystal's structure, and relaxing or resizing it with learned potentials"}, "ground_state": {"method": "r²SCAN+U", "program": "dft", "energy_above_hull_meV_per_atom": 0, "magnetic_order": "ferromagnetic", "kind_of_order_is_decided_in_this_method": false}, "notes_on_the_results": {"notes": ["The valence band comes within 0.02 eV of its top at the zone-boundary point k = (0.5, 0.5, 0) too.", "Holes, whose edge lies at Γ: 2200 mₑ in the ab plane and 1900 along c, with a harmonic mean of 2100. Their band comes within 0.02 eV of that edge at the zone-boundary point k = (0.5, 0.5, 0), where the gap counts as direct. Their density-of-states mass, that of one band with both spins which would hold as many carriers as all their valleys do, is 33.8 mₑ. At the edge's own wavevector, the next band of its spin lies 3.25 eV lower. Among the states within 0.1 eV of the edge, that vertical distance falls to about 3.09 eV. The other spin's edge lies about 3.09 eV lower.", "The gap of these bands, 0.49 eV, is well under HSE06's, 2.00, so their edges may be other states than the real ones, or have other shapes.", "The conduction band may be cerium's 4f, which r²SCAN misplaces.", "The remaining notes are on the crystal's structure and ground state.", "The magnetic order is undecided, since the lowest states are too close to rank with confidence."], "on_the_method": {"known_error": "We have no test on magnets or on bands as narrow as its holes', whose masses depend strongly on the functional and the U, and whose real carriers often hop as small polarons."}}, "run_times": {"this_property": ["r²SCAN+U single point with band energies, 5 runs (10 atoms, 6×6×6 k-mesh, spin-polarised): from 19 s (bands at 52 k-points) to 58 s (bands at 262 k-points) on 16 vCPUs (Intel Xeon), summing to 3.4 min.", "BoltzTraP2, band interpolation and Boltzmann transport (10 atoms, 7 bands, 538 irreducible k-points): 10 s on 4 vCPUs (AMD EPYC).", "Together these used 55 vCPU-minutes."]}}